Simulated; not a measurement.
{"formula": "BiCu3O2(SeO3)2Cl", "space_group": "Pmmn", "property": "relaxed structure and ground state", "method": {"name": "B3LYP", "program": "dft", "in_general": "The crystal is relaxed with density functional theory in a plane-wave PAW code, using B3LYP, a hybrid functional that was fitted to molecules, with a fifth of exact exchange, with spin. DFT starts from a learned potential's guess (PET-MAD or PET-OMat) where that lies near the starting structure, and from the starting structure too where the guess goes far. A few collinear magnetic orders are tried wherever a moment survives, and the relaxation keeps the starting symmetry unless such an order lowers it. All this is at 0 K, for perfectly ordered crystals, without zero-point energy, spin–orbit coupling, a Hubbard U or long-range dispersion forces. Here r²SCAN relaxes each crystal first and searches its magnetic orders. B3LYP then relaxes it again on a coarser k-mesh, and its energy is corrected to the usual mesh by the change that r²SCAN shows between the two. In HSE06, where we tested it, that leaves an error of about 2 meV per atom in an insulator, and up to 20 in a metal. Where both functionals give a crystal no moments and a gap of over 0.15 eV, and r²SCAN shows that the coarser mesh displaces its structure, that is corrected in the same way.", "caveats": ["Spin–orbit coupling, which is left out, may narrow this gap. In our tests on 266 insulators with bismuth, pooled over methods from PBE and r²SCAN to hybrids and G₀W₀, it took 0.45 eV off the gap in the median, and up to 1.7."]}, "values": {"volume_Å3_per_atom": 15.62, "density_g_per_cm3": 5.11, "formation_energy_eV_per_atom": -0.909, "band_gap_eV": 3.01, "least_direct_gap_eV": 3.13, "magnetic_order": "ferromagnetic", "net_spin_moment_μB_per_formula_unit": 3.0, "largest_atomic_spin_moment_μB": 0.73}, "structure": {"origin_choice": 2, "cell": {"a": 6.443, "b": 9.772, "c": 7.443}, "sites": [["Bi", "2a", 0.25, 0.25, 0.2351], ["Cu", "2a", 0.25, 0.25, 0.795], ["Cu", "4c", 0, 0, 0], ["Se", "4e", 0.25, 0.5563, 0.6195], ["Cl", "2b", 0.25, 0.75, 0.1542], ["O", "4e", 0.25, 0.114, 0.9916], ["O", "4e", 0.25, 0.1154, 0.5971], ["O", "8g", 0.0426, 0.584, 0.7604]], "relaxed_in": "B3LYP", "starting_structure": "a measured one from the Crystallography Open Database", "before_relaxation": {"space_group": "Pmmn", "origin_choice": 2, "cell": {"a": 6.354, "b": 9.63, "c": 7.22}, "sites": [["Bi", "2a", 0.25, 0.25, 0.2416], ["Cu", "2a", 0.25, 0.25, 0.7922], ["Cu", "4c", 0, 0, 0], ["Se", "4e", 0.25, 0.557, 0.6096], ["Cl", "2b", 0.25, 0.75, 0.1488], ["O", "4e", 0.25, 0.1113, 0.9941], ["O", "4e", 0.25, 0.1173, 0.5872], ["O", "8g", 0.0409, 0.5836, 0.7552]]}}, "measured": ["Measured at an unlisted temperature: a = 6.354 Å, b = 9.630 Å and c = 7.220 Å (Pring et al., American Mineralogist 75, 1421, 1990; COD 9001309). The relaxed volume is 6.1% larger. In the measured cell, the relaxed fractional coordinates put every atom within 0.08 Å of its measured place."], "notes_on_the_results": {"notes": ["Relaxed BiCu₃O₂(SeO₃)₂Cl: space group Pmmn, 30 atoms in the primitive cell, 15.62 Å³ per atom, 5.11 g/cm³", "Neighbours: Bi has 8 O (2 at 2.25, 4 at 2.49 and 2 at 3.00 Å). Cu1 and Cu2 have 4 O at 1.96 to 1.98 Å and 2 Cl at 3.14 to 3.24 Å [CuO₄ square, angles 84 to 96°]. Se has 3 O (1 at 1.69 and 2 at 1.72 Å) [SeO₃ trigonal pyramid]. Cl has 6 Cu (4 at 3.14 and 2 at 3.24 Å). O1 has 3 Cu (2 at 1.96 and 1 at 1.98 Å) and 1 Bi at 2.25 Å. O2 has 1 Se at 1.69 Å, 1 Cu at 1.97 Å (Se–O–Cu 126°) and 1 Bi at 3.00 Å. O3 has 1 Se at 1.72 Å, 1 Cu at 1.98 Å (Se–O–Cu 126°) and 1 Bi at 2.49 Å. The shortest Cu–Cu distance is 3.22 Å, Cu–Se 3.27 Å and Bi–Cu 3.28 Å.", "The strongest bonds, judged by their lengths, form layers, and the shortest contact between those is Bi–O at 3.00 Å.", "Formation energy: −0.909 eV per atom, from rhombohedral Bi (space group R-3m), fcc Cu (space group Fm-3m), trigonal Se (space group P3_121), Cl₂ molecules and O₂ molecules.", "Magnetism: ferromagnetic, with a net moment of 3.00 μB per formula unit (μ₀M = 0.149 T). The moments within atomic spheres, whose radii are about 0.4 of each atom's shortest bond and so grow with it, are Cu1 0.72, Cu2 0.73, O1 0.21, O2 0.05, O3 0.05 μB. r²SCAN searched the magnetic orders from 18 collinear starts, and its best with opposed spins was then relaxed in B3LYP too. In B3LYP that lies 0.0 meV per Cu above parallel spins, which is too little to rank them. In r²SCAN itself, the best order with opposed spins lies within 0.1 meV per Cu of parallel spins.", "r²SCAN had relaxed the crystal to 14.81 Å³ per atom.", "Band gap (B3LYP): 3.01 eV, indirect, from Γ to the zone-boundary point k = (0, 0, 0.5). Both edges belong to the minority spin. The least direct gap within one spin is 3.13 eV, at Γ. Spin–orbit coupling, which is left out, may narrow this gap. In our tests on 266 insulators with bismuth, pooled over methods from PBE and r²SCAN to hybrids and G₀W₀, it took 0.45 eV off the gap in the median, and up to 1.7. On this structure r²SCAN's gap is 1.02 eV, and its least direct gap within one spin is 1.10 eV. Here k is in the reciprocal axes of the conventional cell."]}, "run_times": {"this_calculation": ["The learned potential PET-MAD, first guess at the structure, which DFT may not use (30 atoms): 13 s on 4 vCPUs (AMD EPYC).", "r²SCAN single point, 14 runs: from 18 s (30 atoms, 8 k-points, spin-polarised) to 66 s (30 atoms, 18 k-points, spin-polarised, light settings) on 4 vCPUs, summing to 9.1 min.", "r²SCAN single point, 10 runs (spin-polarised): from 10 s (30 atoms, 18 k-points, light settings) to 68 s (60 atoms, 48 k-points) on 16 vCPUs, summing to 4.1 min.", "r²SCAN relaxation, 5 runs (spin-polarised): from 26 s (30 atoms, 96 k-points, 2 steps) to 62 s (60 atoms, 48 k-points, 2 steps) on 16 vCPUs, summing to 3.2 min.", "B3LYP single point (30 atoms, 8 k-points, spin-polarised): 62 s on 16 vCPUs (AMD EPYC).", "B3LYP single point (60 atoms, 4 k-points, spin-polarised): 67 s on 32 vCPUs (Intel Xeon).", "PBEsol+U single point, 4 runs (spin-polarised): from 17 s (30 atoms, 8 k-points) to 25 s (60 atoms, 4 k-points) on 4 vCPUs, summing to 78 s.", "PBEsol+U search for the lowest filling of the orbitals, 2 runs (spin-polarised, light settings): 26 s (60 atoms, 4 k-points) and 92 s (30 atoms, 8 k-points) on 4 vCPUs (AMD EPYC).", "B3LYP single point (30 atoms, 8 k-points, spin-polarised): 3.7 min on 16 vCPUs (Intel Xeon).", "B3LYP single point (60 atoms, 4 k-points, spin-polarised): 8.1 min on 32 vCPUs (Intel Xeon).", "B3LYP relaxation (30 atoms, 8 k-points, spin-polarised, 8 steps): 4.7 min on 16 vCPUs (AMD EPYC).", "B3LYP relaxation (60 atoms, 4 k-points, spin-polarised, 8 steps): 4.3 min on 32 vCPUs (Intel Xeon).", "r²SCAN single point with band energies, 2 runs (30 atoms, 90 k-points, spin-polarised): 26 s (bands at 20 k-points) and 42 s (bands at 59 k-points) on 16 vCPUs.", "B3LYP single point with band energies (30 atoms, 24 k-points, bands at 2 k-points, spin-polarised): 64 s on 32 vCPUs (AMD EPYC).", "Together these used 13 vCPU-hours."]}}